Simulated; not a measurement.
{"formula": "Ba2CmTiO6", "space_group": "Fm-3m", "property": "band gap", "method": {"name": "HSE06, without phonons or spin–orbit coupling", "program": "dft", "known_error": "We have no test on such magnets, and in our tests on four magnetic dioxides of actinides HSE06 missed the measured gap by 0.3 eV on average."}, "notes": ["The least direct gap is taken within one spin.", "HSE06 with spin–orbit coupling isn't set up here for magnets.", "The remaining notes are on the crystal's structure and ground state.", "Nearly all the compounds of Cm from which the hull is built are copies of like elements' compounds, so a missing competing phase is likelier than usual.", "A partly filled 5f shell has several states in r²SCAN, and a calculation can end in one that is up to 0.1 eV per atom above the lowest, with another gap and another ranking of the magnetic orders.", "The ground state's moments on curium are the spins alone, without the orbital moments that spin–orbit coupling brings. The real moments on curium, and their order, may be quite different, or they may vanish.", "Without a U, r²SCAN can turn an insulating oxide or halide with moments into a metal.", "r²SCAN can choose the wrong magnetic order in a metal."], "caution": "Some of these results are doubtful; see the notes after them.", "structure": {"cell": {"a": 8.39}, "sites": [["Ba", "8c", 0.25, 0.25, 0.25], ["Cm", "4a", 0, 0, 0], ["Ti", "4b", 0.5, 0.5, 0.5], ["O", "24e", 0.2648, 0, 0]], "relaxed_in": "r²SCAN", "starting_structure": "a guess, made by putting other elements into another crystal's structure, with its cell estimated from like compounds, by learned potentials and a fit to DFT's volumes"}, "values": {"band_gap_eV": 0.5, "gap_type": "indirect", "valence_top_at": "Γ", "conduction_bottom_at": "L", "least_direct_gap_eV": 1.29, "least_direct_gap_at": "L", "band_gap_with_spin_orbit_eV": null}, "ground_state": {"method": "r²SCAN", "program": "dft", "energy_above_hull_meV_per_atom": 47, "band_gap_eV": 0.0, "band_gap_with_spin_orbit_eV": 0.0, "magnetic_order": "ferromagnetic"}, "notes_on_the_results": {"notes": ["Both edges belong to the majority spin.", "HSE06's state is the lower of two that were found with the d or f orbitals filled differently, by 23 meV per atom.", "Its orbitals have less symmetry than the structure, which wasn't relaxed in that state. A distortion would probably widen the gap, and an edge may lie at only some of the k-points that the structure makes equivalent.", "The remaining notes are on the crystal's structure and ground state.", "r²SCAN puts the filled 5f levels of curium too high and the empty ones too low, which can close a gap, and then makes its magnetic order unreliable."]}, "run_times": {"this_property": ["HSE06 single point with band energies, 5 runs (10 atoms, 5×5×5 k-mesh, spin-polarised): from 3.0 min to 5.8 min (both of those: bands at 7 k-points) on 16 vCPUs (Intel Xeon), summing to 22 min.", "PBEsol+U single point, 3 runs (10 atoms, 16 k-points, spin-polarised): 5 to 6 s each on 4 vCPUs (Intel Xeon), summing to 16 s.", "PBEsol+U search for the lowest filling of the orbitals (10 atoms, 16 k-points, spin-polarised, light settings): 4 s on 4 vCPUs (Intel Xeon).", "Together these used 5.9 vCPU-hours."]}}